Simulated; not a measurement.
{"formula": "K2Ti2O5", "space_group": "C2/m", "property": "electric field gradients and quadrupole couplings", "method": {"name": "r²SCAN", "program": "dft", "known_error": "In our tests on 74 crystals, 83 quadrupole couplings of various elements lay typically 10% from the measured ones, and within 25% four times in five, though small ones can be far off."}, "notes": ["The gradients are for atoms at rest. Vzz is the tensor's principal value of largest size. A coupling is the size of eQVzz/h, for the isotope's tabulated quadrupole moment Q (Stone, IAEA, INDC(NDS)-0833, 2021). A site's number counts its element's sites in the structure's order.", "The remaining notes are on the crystal's structure and ground state.", "In a wide-gap oxide of Ti, V, Nb, Ta, Mo or W, the gap in r²SCAN is typically 0 to 15% below the measured edge of absorption, by our tests."], "caution": "Some of these results are doubtful; see the notes after them.", "values": {"sites": {"K": {"Vzz_1e21_V_per_m2": -2.46, "asymmetry": 0.7, "isotope": "39K", "quadrupole_coupling_size_MHz": 3.59, "highest_NQR_line_MHz": 1.94}, "Ti": {"Vzz_1e21_V_per_m2": -1.8, "asymmetry": 0.06, "Vzz_axis": "towards a neighbouring O", "isotope": "49Ti", "quadrupole_coupling_size_MHz": 10.7, "highest_NQR_line_MHz": 2.3}, "O1": {"Vzz_1e21_V_per_m2": 1.57, "asymmetry": 0.67, "isotope": "17O", "quadrupole_coupling_size_MHz": 0.974, "highest_NQR_line_MHz": 0.272}, "O2": {"Vzz_1e21_V_per_m2": -1.17, "asymmetry": 0.31, "isotope": "17O", "quadrupole_coupling_size_MHz": 0.723, "highest_NQR_line_MHz": 0.213}, "O3": {"Vzz_1e21_V_per_m2": 1.82, "asymmetry": 0.9, "isotope": "17O", "quadrupole_coupling_size_MHz": 1.13, "highest_NQR_line_MHz": 0.303}}}, "structure": {"cell": {"a": 11.369, "b": 3.782, "c": 6.619, "beta": 99.8}, "sites": [["K", "4i", 0.4042, 0, 0.6511], ["Ti", "4i", 0.1476, 0, 0.9066], ["O", "2a", 0, 0, 0], ["O", "4i", 0.1255, 0, 0.6443], ["O", "4i", 0.3226, 0, 0.014]], "relaxed_in": "r²SCAN", "starting_structure": "a calculated one from the Materials Project"}, "ground_state": {"method": "r²SCAN", "program": "dft", "energy_above_hull_meV_per_atom": 0, "magnetic_order": "none"}, "notes_on_the_results": {"notes": ["Where the asymmetry is near 1, Vzz's sign and axis say little."]}, "run_times": {"this_property": ["r²SCAN single point with electric field gradients (9 atoms, 288 k-points): 10 s on 4 vCPUs (AMD EPYC)."]}}